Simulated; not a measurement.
{"property": "core-level binding energies and their shifts (XPS)", "molecule": "SiCl4", "molecule_name": "silicon tetrachloride", "structure_from": "One conformer of a single free molecule, which r²SCAN+rVV10 in our DFT code relaxed from the learned potential OrbMol's. Some such vapours are largely dimers, and some of these compounds may never have been made.", "series": ["Core levels of the chlorosilanes, as free molecules, changing the number of Cl", "Core levels of the methylchlorosilanes, as free molecules, changing the number of Cl", "Core levels of SiClx, as free molecules, changing the number of Cl", "Core levels of the compounds SiX4, as free molecules, changing the ligands", "Core levels of the compounds MCl4, as free molecules, changing the central atom M"], "definition": "A binding energy is the energy that takes one electron out of that atom's core shell, with the other electrons relaxed and the nuclei held, as in the main line of an X-ray photoelectron spectrum (XPS). It counts from the vacuum level. A shift is this line less the other, so that a positive one is a higher binding energy. Its initial-state part is the change in the depth of the shell's Kohn–Sham level without a hole, and its final-state part is the rest, which is negative where the hole is better screened. Satellites, multiplets and vibrations are left out.", "method": "Plane-wave PAW DFT in VASP 6.6.1, in r²SCAN, HSE06, RPBE and PBEsol, all on that one structure, with a cutoff of 450 eV, real-space projectors, Gaussian smearing of 0.05 eV and a cube 14 Å wide, with the Coulomb kernel cut off. The PAW files are Si_GW and Cl_GW. Each energy is the difference of two self-consistent total energies, with and without the hole (ΔSCF). The hole is spherical and has no spin, and the rest of the core is frozen. The runs have no spin. The electron leaves the molecule. With a hole the bands' fillings are held, with few or no empty bands, so VASP's warnings of too few bands and of their order are expected. The energy is minimised until a step gains under 3 meV, or for at most 40 steps (twice, if those still gain over 30), in PBEsol from the ground state's orbitals, and then in each other functional from the last one's. That aims at the state which grows out of the ground state, though where the hole pulls an empty level down, electrons can drift into it. Charges are Bader's, from critic2, and count the hole's own. They're only a rough guide to a shift, since a hole makes its atom's basin swell, and the border between two atoms of one element moves easily.", "scale": "The calculation gives only differences, so each functional is made to match one measured line of each element, which no shift depends on: Si 2p3/2 at 107.1 eV in SiH4 gas (our estimate from the 107.3 eV that Ozaki et al., 2016 give for Si 2p, which we take for the doublet's centre); Cl 2p3/2 at 207.39 eV in HCl gas (as given by Beach, 1985).", "known_errors": "Our lab check was on free molecules. r²SCAN missed 90 measured shifts between two gases or two atoms of one by 0.14 eV on average, or 7% of their mean size (HSE06 by 0.16 eV, RPBE by 0.21 eV and PBEsol by 0.17 eV), and by 0.8 at most, and had the right sign in 86 of the 86 of 0.2 eV or more. That met our own marks. On the molecules by which we chose the PAW files, r²SCAN's shifts differed on average from those of all-electron PySCF, whose whole core relaxes, by 0.18 eV for Si (7%; 6 molecules; 0.11 eV in the final-state part alone) and 0.09 eV for Cl (3%; 7 molecules; 0.03 eV in the final-state part alone). A line also depends on its structure: bonds 0.02 Å shorter moved one molecule's Hf 4f by 0.22 eV.", "second_code": "PySCF repeated the shifts on the same structures, also with a spherical hole that has no spin, but always in the line's own shell, and with the whole core relaxed. Its r²SCAN has all electrons, scalar relativity (X2C), and Dyall's triple-zeta basis, with its core functions on the hole's atom. That missed 84 of our check's measured shifts by 0.14 eV on average, or 7%, where VASP's r²SCAN missed them by 0.13. Its CCSD(T) correlates the valence of a Hartree–Fock state, in which our own script holds the hole as a fixed potential. It has no relativity, and def2-TZVP, which is uncontracted on the hole's atom. That missed 59 of our check's measured shifts by 0.07 eV on average, or 3%, where VASP's r²SCAN missed them by 0.10.", "lines": [{"line": "Si 2p3/2", "atom": "Si1", "which_is": "Si bonded to 4 Cl", "atoms_like_it_with_itself": 1, "bond_lengths_ang": {"Cl": [2.02, 2.02, 2.02, 2.02]}, "binding_energy_eV": {"r²SCAN": 110.2, "HSE06": 110.28, "RPBE": 109.91, "PBEsol": 109.99}, "shifts": [{"from": "free SiH4's Si bonded to 4 H", "eV": {"r²SCAN": 3.1, "HSE06": 3.18, "RPBE": 2.81, "PBEsol": 2.89}, "initial-state_part_in_r²SCAN_eV": 3.77, "final-state_part_in_r²SCAN_eV": -0.67}], "that_shift_in_PySCF": {"eV": {"r²SCAN": 2.87, "CCSD(T)": 2.99}}, "in_r²SCAN": {"bader_charge_without_and_with_the_hole_e": [2.91, 2.38]}}, {"line": "Cl 2p3/2", "atom": "Cl2", "which_is": "Cl bonded to Si", "atoms_like_it_with_itself": 4, "bond_lengths_ang": {"Si": [2.02]}, "binding_energy_eV": {"r²SCAN": 206.72, "HSE06": 206.72, "RPBE": 206.6, "PBEsol": 206.69}, "shifts": [{"from": "free HCl's Cl bonded to H", "eV": {"r²SCAN": -0.67, "HSE06": -0.67, "RPBE": -0.79, "PBEsol": -0.7}, "initial-state_part_in_r²SCAN_eV": 0.42, "final-state_part_in_r²SCAN_eV": -1.09}], "that_shift_in_PySCF": {"eV": {"r²SCAN": -0.64, "CCSD(T)": -0.59}}, "in_r²SCAN": {"bader_charge_without_and_with_the_hole_e": [-0.73, 0.05]}}], "agreement_of_the_functionals": {"shifts_whose_sign_they_agree_on": 2, "shifts_whose_sign_they_disagree_on": 0, "their_mean_span": "0.24 eV, or 13% of the shifts' mean size"}, "structure": {"about": "In Å. The atoms with lines are numbered.", "atoms": ["Si1 0.00 0.00 0.00", "Cl2 -0.48 1.90 0.50", "Cl -1.41 -0.74 -1.25", "Cl 1.80 -0.02 -0.93", "Cl 0.09 -1.14 1.67"]}, "run_times": ["a molecule's ground state and core hole in PySCF, in r²SCAN, 2 runs (5 atoms): 49 to 74 s each on 16 vCPUs (Intel Xeon).", "a molecule's ground state and core hole in PySCF, in CCSD(T), 2 runs (5 atoms): 248 to 320 s each on 16 vCPUs (AMD EPYC, Intel Xeon)."]}